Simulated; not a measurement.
{"formula": "Y2Ga2Sn", "space_group": "P4/mbm", "property": "orbital make-up of the electronic states", "method": {"name": "r²SCAN, with Löwdin's projections of the states", "program": "our DFT code", "known_error": "In our tests on 61 crystals, our DFT code and VASP agreed within 0.05 eV on a centre and 1 point on a share nine times in ten, but another choice of orbitals often changes a share by 10 to 60% of itself, and typically moves a centre by 0.1 eV, or by 0.3 for an early metal's d and 0.7 for a metal's p."}, "notes": ["Our DFT code projects the states on free atoms' orbitals, made orthogonal by Löwdin's method, and our own script averages over energy, so counts and shares are approximate.", "A shell's centre is the mean energy of the middle 80% of its filled states, over all its element's atoms, and its marks are the means around their 10% and 90% points. Its count includes its share of the bonds, so a formally empty shell has one too.", "Energies are from the Fermi level, and states are counted down to −17 eV. A shell may have gaps between its marks, so its centre is a mean and needn't be a level. Weight in a distant band can pull a mark far out, and the centre too.", "Densities of states are of both spins, and are converged to about 5%, except beside narrow peaks and in dips. Those at the Fermi level are averaged over about 0.1 eV, so beside a steep edge they take in its tail.", "The rest of the states lies in shells that aren't named, such as most elements' outer s, or in no orbital, as between the atoms. Most metals' empty p shells aren't projected on, so their neighbours' counts and shares take in part of that weight.", "The d shell of Y is wide enough to take in part of the neighbours' states, so its weight in the filled states and at the Fermi level can be too high.", "These states are calculated without spin–orbit coupling, which would split Sn 5p."], "structure": {"cell": {"a": 7.208, "c": 4.395}, "sites": [["Y", "4g", 0.1739, 0.6739, 0], ["Ga", "4h", 0.3777, 0.8777, 0.5], ["Sn", "2b", 0, 0, 0.5]], "relaxed_in": "r²SCAN", "starting_structure": "a calculated one from the Open Quantum Materials Database"}, "values": {"filled_shells": {"Y 4d": {"electrons_per_atom": 2.1, "centre_eV": -2.2, "lower_mark_eV": -6.8, "upper_mark_eV": -0.4}, "Ga 4s": {"electrons_per_atom": 1.1, "centre_eV": -6.77, "lower_mark_eV": -9.4, "upper_mark_eV": -2.8}, "Ga 4p": {"electrons_per_atom": 2.3, "centre_eV": -2.8, "lower_mark_eV": -7.4, "upper_mark_eV": -0.8}, "Sn 5s": {"electrons_per_atom": 1.2, "centre_eV": -7.92, "lower_mark_eV": -9.7, "upper_mark_eV": -3.4}, "Sn 5p": {"electrons_per_atom": 2.7, "centre_eV": -3.19, "lower_mark_eV": -6.8, "upper_mark_eV": -1.3}}, "states_at_the_fermi_level_per_eV_per_atom": 0.32, "mean_states_per_eV_per_atom_in_ranges_from_the_fermi_level": {"−1.5 to 0 eV": 0.51, "−0.3 to 0 eV": 0.27, "0 to 0.3 eV": 0.39, "0 to 1.5 eV": 0.5}, "shares_at_the_fermi_level_percent": {"Y 4d": 64, "Ga 4p": 17, "Sn 5p": 8, "Sn 5s": 3, "Ga 4s": 2, "the rest": 5}, "states_at_the_fermi_level_per_eV_per_atom_of_its_element": {"Y 4d": 0.52, "Ga 4s": 0.016, "Ga 4p": 0.14, "Sn 5s": 0.051, "Sn 5p": 0.13}}, "ground_state": {"method": "r²SCAN", "program": "our DFT code", "energy_above_hull_meV_per_atom": 50, "magnetic_order": "none"}, "notes_on_the_results": {"notes": ["Within 1.5 eV of the Fermi level the density of states, per eV and atom and averaged over about 0.1 eV, is highest (0.97) at −1.40 eV. It stays above half of that from −2.12 to −1.12 eV, which reaches beyond those 1.5 eV. Within 1.5 eV of the Fermi level it is lowest (0.26) at −0.10 eV."]}, "run_times": {"this_property": ["Our DFT code, r²SCAN single point with density of states (10 atoms, 200 k-points, 1,215-point k-mesh for the density of states): 19 s on 16 vCPUs (Intel Xeon)."]}}